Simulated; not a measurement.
{"subject": "Diffusion of Na along the (10-12)[1-210] symmetric tilt boundary of Ru (hcp)", "series": ["Solutes and the host's own atoms diffusing along the (10-12)[1-210] symmetric tilt boundary of Ru (hcp), in which the moving element changes", "Diffusion of Na along grain boundaries of Ru (hcp), in which the boundary changes", "Diffusion of Na along the (10-12)[1-210] symmetric tilt boundary of metals, in which the host changes"], "method": "Plane-wave PAW r²SCAN, at a cutoff of 450 eV, with no spin–orbit coupling, zero-point energy, tunnelling or entropy. The periodic cell has 128 sites and one defect, 8.3 Å from its images. Its size is fixed, as are the atoms at its second boundary, 12.7 Å away. The perfect crystal's cell has 96 sites, and meshes that are about as dense. A learned potential proposed the defect's forms and the hops between them, some of several atoms at once, within about 4.5 Å of the boundary. An optimiser of ours then relaxed on r²SCAN's forces the forms that might be lowest, and the forms and saddles of the lowest routes, aiming at 0.03 eV/Å, on 6 k-points and with a Gaussian smearing of 0.25 eV. Those runs had no spin. It passed by those of the host's hops that the potential, corrected by the case's DFT results, put about 0.3 eV or more under their route's top. Hops in which atoms pass from site to site in a ring round the cell were left out. Each relaxed hop was traced from end to end, in steps that move no atom by more than about 1 Å, so a short one may have no points but its ends and its top. No frequencies were calculated. Each energy is a single point on 36 k-points, with a search for lower electronic states, extrapolated from a smearing of 0.15 eV. There the program solves a few k-points and interpolates to the rest, and the search's trials take a coarser mesh. The other methods are such single points on r²SCAN's deciding structures, on 36 k-points, scaled to their own volume of Ru: PBEsol (360 eV, lengths × 0.9954) and RPBE (360 eV, lengths × 1.0116). Lengths, charges and moments are r²SCAN's. A route is a chain of hops that carries Na on without end, at least partly along the named direction, and its migration barrier is its highest point over that defect's lowest form. A guest and its vacancy or extra atom travel together, within about half the cell's width, so routes on which they part are left out. Each activation energy counts from the lowest state in its own cell, so where the boundary binds the mover it can have a higher one than the crystal and still carry more. An activation energy adds the cost of forming that defect from the lowest state of Na in the same cell, with the host's atoms taken from or given to the perfect crystal.", "known_errors": "In random cases without a gap, a second search, twice as hard and on another potential, changed the easiest direction's value by 0.03 eV on average (2% of the mean value), and by over 0.1 eV in 4 of 32, and the other direction's by 0.02 eV on average (1% of the mean value), and by over 0.1 eV in 3 of 32. In tests, mostly of metals' grain boundaries, a new search in a cell of about twice the area changed the easiest direction's value by 0.15 eV on average (8% of the mean value), and by over 0.1 eV in 7 of 12, and the other direction's by 0.13 eV on average (6% of the mean value), and by over 0.1 eV in 3 of 11. One ordered boundary or interface at 0 K isn't a real one, which is more disordered and has many routes.", "lab_check": "This sort missed its lab check, of activation energies in metals. Differences between guests in one metal were off by 0.41 eV, or 148% of their measured size. Differences between metals' self-diffusion were off by 0.50 eV, or 54% of their measured size. Most guests' measurements are of the triple product, which includes segregation, and were compared with the route's top over the guest in the perfect crystal. The median of three of our higher-energy boundaries stood for a polycrystal. Each was taken in its easiest direction, though a real polycrystal needs the harder ones too.", "clean_boundary": {"method": "r²SCAN", "crystal": "hcp", "disorientation_deg": 84.59, "energy_J_m2": 0.97, "excess_volume_A": 0.09, "work_of_separation_J_m2": 5.69, "roomiest_hole_radius_A": 1.89, "roomiest_hole_radius_in_the_bulk_A": 1.89, "repeat_in_coincidence_cells": 1, "found_by": "A search of 2,447 trials on interatomic potentials, ranked by the learned PET-MAD, varied the grains' slide, the boundary's number of atoms and its repeat, at the crystal's composition. r²SCAN relaxed the lowest candidates, and this is the lowest of those that ended soundly, or the simplest that ties with it."}, "in_the_perfect_crystal": [{"defect": "Na on a site", "searched": {"PET-MAD": {"starts": 5, "forms": 1}, "r²SCAN": {"forms": 1}}, "forms": [{"form": "A", "Na": {"neighbours_A": {"Ru": [2.7, 2.7, 2.7, 2.7, 2.7, 2.7, 2.75, 2.75, 2.75, 2.75, 2.75, 2.75]}, "next_atom_beyond_those_A": 3.76, "Voronoi_volume_A3": 14.3, "from_the_nearest_Ru_site_A": 0.0, "Bader_charge_e": 0.73}, "over_the_lowest_form_eV": {"r²SCAN": 0.0}}], "lowest_form_over_the_lowest_state_of_Na_here_eV": {"r²SCAN": 0.0, "PBEsol": 0.0, "RPBE": 0.0}}, {"defect": "Na in place of Ru, with one Ru vacancy", "searched": {"PET-MAD": {"starts": 40, "forms": 9, "paths": 30}, "r²SCAN": {"forms": 4, "paths": 3, "further_tops_looked_at": 2}}, "forms": [{"form": "A", "Na": {"neighbours_A": {"Ru": [2.62, 2.63, 2.65, 2.65, 2.76, 2.76, 2.78, 2.87, 2.88, 2.88, 2.88]}, "next_atom_beyond_those_A": 3.57, "Voronoi_volume_A3": 16.2, "from_the_nearest_Ru_site_A": 0.27, "Bader_charge_e": 0.74}, "emptiest_Ru_site_before_it_was_emptied": {"neighbours_A": {"Ru": [2.64, 2.64, 2.64, 2.64, 2.64, 2.64, 2.7, 2.7, 2.7, 2.7, 2.7, 2.7]}, "next_atom_beyond_those_A": 3.78, "Voronoi_volume_A3": 13.5}, "nearest_atom_to_that_site_now_A": 2.37, "Na_to_that_A": 2.37, "over_the_lowest_form_eV": {"r²SCAN": 0.0}}, {"form": "B", "Na": {"neighbours_A": {"Ru": [2.63, 2.64, 2.68, 2.69, 2.7, 2.7, 2.8, 2.8, 2.85, 2.85, 2.98]}, "next_atom_beyond_those_A": 3.57, "Voronoi_volume_A3": 16.1, "from_the_nearest_Ru_site_A": 0.24, "Bader_charge_e": 0.73}, "emptiest_Ru_site_before_it_was_emptied": {"neighbours_A": {"Ru": [2.64, 2.64, 2.64, 2.64, 2.64, 2.64, 2.7, 2.7, 2.7, 2.7, 2.7, 2.7]}, "next_atom_beyond_those_A": 3.78, "Voronoi_volume_A3": 13.5}, "nearest_atom_to_that_site_now_A": 2.46, "Na_to_that_A": 2.46, "over_the_lowest_form_eV": {"r²SCAN": 0.07}}], "lowest_form_over_the_lowest_state_of_Na_here_eV": {"r²SCAN": 2.37, "PBEsol": 2.56, "RPBE": 2.19}, "main_hops": [{"hop": 1, "between_forms": ["B", "B"], "atoms_that_move_A": [["Na", 2.23]], "Na_at_the_top": {"neighbours_A": {"Ru": [2.45, 2.48, 2.49, 2.57, 2.92, 2.92, 2.92, 2.92]}, "next_atom_beyond_those_A": 3.49, "Voronoi_volume_A3": 17.6, "Bader_charge_e": 0.74}, "top_over_its_two_ends_eV": {"r²SCAN": [0.42, 0.42]}, "top_over_the_lowest_form_eV": {"r²SCAN": 0.49}}, {"hop": 2, "between_forms": ["B", "B"], "atoms_that_move_A": [["Ru", 2.83]], "Ru_at_the_top": {"neighbours_A": {"Ru": [2.36, 2.47, 2.47, 2.81, 2.82, 2.82, 2.82], "Na": [2.54]}, "next_atom_beyond_those_A": 3.47, "Voronoi_volume_A3": 16.8, "Bader_charge_e": 0.01}, "top_over_its_two_ends_eV": {"r²SCAN": [2.17, 2.17]}, "top_over_the_lowest_form_eV": {"r²SCAN": 2.24}}, {"hop": 3, "between_forms": ["B", "one that isn't listed"], "atoms_that_move_A": [["Ru", 2.61]], "Ru_at_the_top": {"neighbours_A": {"Ru": [2.4, 2.44, 2.44, 2.53, 2.8, 2.8, 2.83, 2.83]}, "next_atom_beyond_those_A": 3.41, "Voronoi_volume_A3": 16.7, "Bader_charge_e": 0.04}, "top_over_the_lowest_form_eV": {"r²SCAN": 2.25}}], "lowest_route_in_any_direction": {"hops_in_a_repeat": 5, "repeat_A": 2.7, "highest_hop": 3, "migration_barrier_eV": {"r²SCAN": 2.25, "PBEsol": 2.35, "RPBE": 2.1}}}, {"defect": "Na as an interstitial, or on a site beside an interstitial Ru atom", "not_calculated": "The learned potential put this defect's forms, and any routes that it found, over 1 eV above another's."}], "at_the_boundary": [{"defect": "Na on a site", "searched": {"PET-MAD": {"starts": 22, "forms": 6}, "r²SCAN": {"forms": 1}}, "forms": [{"form": "A", "Na": {"height_A": 0.0, "neighbours_A": {"Ru": [2.63, 2.75, 2.75, 2.78, 2.78, 2.78, 2.78, 2.97, 2.97, 2.97, 2.97, 2.99, 2.99]}, "next_atom_beyond_those_A": 3.72, "Voronoi_volume_A3": 15.9, "from_the_nearest_Ru_site_A": 0.01, "Bader_charge_e": 0.75}, "over_the_lowest_form_eV": {"r²SCAN": 0.0}}], "lowest_form_over_the_lowest_state_of_Na_here_eV": {"r²SCAN": 0.0, "PBEsol": 0.0, "RPBE": 0.0}}, {"defect": "Na in place of Ru, with one Ru vacancy", "searched": {"PET-MAD": {"starts": 122, "forms": 98, "paths": 359}, "r²SCAN": {"forms": 17, "paths": 14, "further_tops_looked_at": 13}}, "forms": [{"form": "A", "Na": {"height_A": 0.0, "neighbours_A": {"Ru": [2.76, 2.76, 2.79, 2.79, 2.79, 2.79, 2.93, 2.93, 2.93, 2.93, 2.99, 2.99]}, "next_atom_beyond_those_A": 3.55, "Voronoi_volume_A3": 17.0, "from_the_nearest_Ru_site_A": 0.27, "Bader_charge_e": 0.75}, "emptiest_Ru_site_before_it_was_emptied": {"height_A": 0.0, "neighbours_A": {"Ru": [2.53, 2.53, 2.53, 2.53, 2.59, 2.64, 2.64, 2.64, 2.64, 2.7, 2.7]}, "next_atom_beyond_those_A": 3.55, "Voronoi_volume_A3": 12.9}, "nearest_atom_to_that_site_now_A": 2.32, "Na_to_that_A": 2.32, "over_the_lowest_form_eV": {"r²SCAN": 0.0}}, {"form": "B", "Na": {"height_A": 0.0, "neighbours_A": {"Ru": [2.62, 2.77, 2.77, 2.77, 2.78, 2.78, 2.78, 2.93, 2.93, 2.95, 2.95, 2.97, 2.97]}, "next_atom_beyond_those_A": 3.73, "Voronoi_volume_A3": 15.8, "from_the_nearest_Ru_site_A": 0.02, "Bader_charge_e": 0.74}, "emptiest_Ru_site_before_it_was_emptied": {"height_A": 0.0, "neighbours_A": {"Ru": [2.53, 2.53, 2.53, 2.53, 2.59, 2.64, 2.64, 2.64, 2.64, 2.7, 2.7]}, "next_atom_beyond_those_A": 3.55, "Voronoi_volume_A3": 12.9}, "nearest_atom_to_that_site_now_A": 2.41, "Na_to_that_A": 3.74, "over_the_lowest_form_eV": {"r²SCAN": 0.6}}, {"form": "C", "Na": {"height_A": 0.0, "neighbours_A": {"Ru": [2.65, 2.7, 2.7, 2.85, 2.85, 2.95, 2.95, 3.0, 3.0, 3.12, 3.15, 3.15, 3.38]}, "next_atom_beyond_those_A": 3.73, "Voronoi_volume_A3": 18.6, "from_the_nearest_Ru_site_A": 0.4, "Bader_charge_e": 0.76}, "emptiest_Ru_site_before_it_was_emptied": {"height_A": 0.0, "neighbours_A": {"Ru": [2.59, 2.67, 2.67, 2.67, 2.67, 2.7, 2.7, 2.93, 2.93, 2.93, 2.93, 2.94, 2.94]}, "next_atom_beyond_those_A": 3.74, "Voronoi_volume_A3": 14.8}, "nearest_atom_to_that_site_now_A": 2.31, "Na_to_that_A": 2.31, "over_the_lowest_form_eV": {"r²SCAN": 0.95}}, {"form": "D", "Na": {"height_A": 1.33, "neighbours_A": {"Ru": [2.66, 2.66, 2.66, 2.66, 2.72, 2.75, 2.75, 2.76, 2.76, 2.78, 2.78]}, "next_atom_beyond_those_A": 3.54, "Voronoi_volume_A3": 15.0, "from_the_nearest_Ru_site_A": 0.06, "Bader_charge_e": 0.73}, "emptiest_Ru_site_before_it_was_emptied": {"height_A": 1.95, "neighbours_A": {"Ru": [2.53, 2.53, 2.59, 2.6, 2.6, 2.67, 2.67, 2.7, 2.7, 2.81, 2.93, 2.93]}, "next_atom_beyond_those_A": 3.66, "Voronoi_volume_A3": 13.6}, "nearest_atom_to_that_site_now_A": 2.45, "Na_to_that_A": 2.86, "over_the_lowest_form_eV": {"r²SCAN": 1.64}}, {"form": "E", "Na": {"height_A": 1.89, "neighbours_A": {"Ru": [2.56, 2.56, 2.63, 2.63, 2.69, 2.75, 2.75, 2.77, 2.77, 2.9, 2.9]}, "next_atom_beyond_those_A": 3.44, "Voronoi_volume_A3": 14.8, "from_the_nearest_Ru_site_A": 0.12, "Bader_charge_e": 0.72}, "emptiest_Ru_site_before_it_was_emptied": {"height_A": 1.31, "neighbours_A": {"Ru": [2.62, 2.64, 2.64, 2.65, 2.65, 2.67, 2.67, 2.7, 2.7, 2.71, 2.71, 2.81]}, "next_atom_beyond_those_A": 3.66, "Voronoi_volume_A3": 13.6}, "nearest_atom_to_that_site_now_A": 2.56, "Na_to_that_A": 2.89, "over_the_lowest_form_eV": {"r²SCAN": 1.96}}, {"form": "F", "Na": {"height_A": 1.8, "neighbours_A": {"Ru": [2.53, 2.58, 2.58, 2.6, 2.72, 2.76, 2.8, 2.84, 2.91, 2.95, 3.08, 3.32]}, "next_atom_beyond_those_A": 3.74, "Voronoi_volume_A3": 15.8, "from_the_nearest_Ru_site_A": 0.29, "Bader_charge_e": 0.73}, "emptiest_Ru_site_before_it_was_emptied": {"height_A": 0.0, "neighbours_A": {"Ru": [2.59, 2.67, 2.67, 2.67, 2.67, 2.7, 2.7, 2.93, 2.93, 2.93, 2.93, 2.94, 2.94]}, "next_atom_beyond_those_A": 3.74, "Voronoi_volume_A3": 14.8}, "nearest_atom_to_that_site_now_A": 2.58, "Na_to_that_A": 2.66, "over_the_lowest_form_eV": {"r²SCAN": 2.04}}, {"form": "G", "Na": {"height_A": 1.9, "neighbours_A": {"Ru": [2.56, 2.57, 2.62, 2.62, 2.69, 2.74, 2.75, 2.79, 2.81, 2.92, 2.94, 3.01]}, "next_atom_beyond_those_A": 3.46, "Voronoi_volume_A3": 14.5, "from_the_nearest_Ru_site_A": 0.12, "Bader_charge_e": 0.73}, "emptiest_Ru_site_before_it_was_emptied": {"height_A": 0.0, "neighbours_A": {"Ru": [2.59, 2.67, 2.67, 2.67, 2.67, 2.7, 2.7, 2.93, 2.93, 2.93, 2.93, 2.94, 2.94]}, "next_atom_beyond_those_A": 3.74, "Voronoi_volume_A3": 14.8}, "nearest_atom_to_that_site_now_A": 2.52, "Na_to_that_A": 4.76, "over_the_lowest_form_eV": {"r²SCAN": 2.09}}], "lowest_form_over_the_lowest_state_of_Na_here_eV": {"r²SCAN": 1.02, "PBEsol": 1.16, "RPBE": 0.96}, "main_hops": [{"hop": 1, "between_forms": ["C", "C"], "atoms_that_move_A": [["Na", 1.91]], "Na_at_the_top": {"height_A": 0.0, "neighbours_A": {"Ru": [2.6, 2.6, 2.69, 2.69, 2.86, 2.86]}, "next_atom_beyond_those_A": 3.25, "Voronoi_volume_A3": 19.7, "Bader_charge_e": 0.76}, "top_over_its_two_ends_eV": {"r²SCAN": [0.15, 0.15]}, "top_over_the_lowest_form_eV": {"r²SCAN": 1.1}}, {"hop": 2, "between_forms": ["B", "C"], "atoms_that_move_A": [["Ru", 2.36]], "Ru_at_the_top": {"height_A": 0.0, "neighbours_A": {"Ru": [2.43, 2.43, 2.51, 2.52, 2.76, 2.91, 3.03]}, "next_atom_beyond_those_A": 3.06, "Voronoi_volume_A3": 17.4, "Bader_charge_e": -0.0}, "top_over_its_two_ends_eV": {"r²SCAN": [1.92, 1.57]}, "top_over_the_lowest_form_eV": {"r²SCAN": 2.52}}, {"hop": 3, "between_forms": ["D", "E"], "atoms_that_move_A": [["Na", 2.94]], "Na_at_the_top": {"height_A": 1.75, "neighbours_A": {"Ru": [2.41, 2.41, 2.43, 2.43]}, "next_atom_beyond_those_A": 2.96, "Voronoi_volume_A3": 17.4, "Bader_charge_e": 0.74}, "top_over_its_two_ends_eV": {"r²SCAN": [1.28, 0.96]}, "top_over_the_lowest_form_eV": {"r²SCAN": 2.92}}, {"hop": 4, "between_forms": ["one that isn't listed", "E"], "atoms_that_move_A": [["Ru", 2.59]], "Ru_at_the_top": {"height_A": 0.6, "neighbours_A": {"Ru": [2.42, 2.43, 2.46, 2.78, 2.84, 2.85, 2.92, 3.01], "Na": [2.55]}, "next_atom_beyond_those_A": 3.42, "Voronoi_volume_A3": 16.3, "Bader_charge_e": -0.03}, "top_over_the_lowest_form_eV": {"r²SCAN": 3.23}}, {"hop": 5, "between_forms": ["one that isn't listed", "G"], "atoms_that_move_A": [["Ru", 2.95]], "Ru_at_the_top": {"height_A": 0.96, "neighbours_A": {"Ru": [2.39, 2.4, 2.47, 2.6, 2.75, 2.79, 2.85]}, "next_atom_beyond_those_A": 3.12, "Voronoi_volume_A3": 17.3, "Bader_charge_e": 0.01}, "top_over_the_lowest_form_eV": {"r²SCAN": 3.24}}, {"hop": 6, "between_forms": ["G", "F"], "atoms_that_move_A": [["Ru", 2.58]], "Ru_at_the_top": {"height_A": 0.02, "neighbours_A": {"Ru": [2.56, 2.59, 2.59, 2.59, 2.63, 2.7]}, "next_atom_beyond_those_A": 3.18, "Voronoi_volume_A3": 18.6, "Bader_charge_e": 0.12, "moment_muB": 0.95}, "top_over_its_two_ends_eV": {"r²SCAN": [1.17, 1.22]}, "top_over_the_lowest_form_eV": {"r²SCAN": 3.26}}], "lowest_route_along_[1-210]": {"hops_in_a_repeat": 7, "repeat_A": {"[1-210]": 2.7, "[10-1-1]": 0.0}, "highest_hop": 2, "migration_barrier_eV": {"r²SCAN": 2.52, "PBEsol": 2.64, "RPBE": 2.31}}, "lowest_route_along_[10-1-1]": {"hops_in_a_repeat": 15, "repeat_A": {"[1-210]": 0.0, "[10-1-1]": 6.33}, "highest_hop": 6, "migration_barrier_eV": {"r²SCAN": 3.26, "PBEsol": 3.43, "RPBE": 3.1}}}, {"defect": "Na as an interstitial, or on a site beside an interstitial Ru atom", "not_calculated": "The learned potential put this defect's forms, and any routes that it found, over 1 eV above another's."}], "result": {"in the perfect crystal": {"carried_in_r²SCAN_by": "Na in place of Ru, with one Ru vacancy", "activation_energy_eV": {"r²SCAN": 4.62, "PBEsol": 4.91, "RPBE": 4.29}}, "along [1-210]": {"carried_in_r²SCAN_by": "Na in place of Ru, with one Ru vacancy", "activation_energy_eV": {"r²SCAN": 3.54, "PBEsol": 3.79, "RPBE": 3.27}}, "along [10-1-1]": {"carried_in_r²SCAN_by": "Na in place of Ru, with one Ru vacancy", "activation_energy_eV": {"r²SCAN": 4.28, "PBEsol": 4.58, "RPBE": 4.06}}, "segregation_energy_eV_negative_if_bound": {"r²SCAN": -0.97, "PBEsol": -0.97, "RPBE": -0.96}, "easiest_top_over_the_lowest_state_in_the_perfect_crystal_eV": {"r²SCAN": 2.57, "PBEsol": 2.82, "RPBE": 2.31}, "easiest_direction_less_the_perfect_crystal_eV": {"r²SCAN": -1.08, "PBEsol": -1.11, "RPBE": -1.02}, "agreement": "The methods agree on the sign. In r²SCAN, PBEsol and RPBE the activation energy is lower along the boundary. They span 0.09 eV, or 8% of the largest.", "with_the_segregation_energy_counted": {"about": "That difference plus the segregation energy is the change in the activation energy of the flux of Na, while it's dilute and in equilibrium with the perfect crystal. A strongly bound one soon fills its sites, and then gains less.", "easiest_direction_less_the_perfect_crystal_eV": {"r²SCAN": -2.05, "PBEsol": -2.09, "RPBE": -1.97}, "agreement": "The methods agree on the sign. In r²SCAN, PBEsol and RPBE that flux has a lower activation energy along the boundary. They span 0.12 eV, or 6% of the largest."}, "log10_rates": {"about": "The common logarithm of (kT/h) exp(−E/kT), per second, with that activation energy as E. The prefactor is assumed, and entropies and correlation are left out, so it may be off by a few powers of ten.", "at_100_C": {"easiest direction": {"r²SCAN": -34.9, "PBEsol": -38.3, "RPBE": -31.3, "spread": 7.0}, "perfect crystal": {"r²SCAN": -49.5, "PBEsol": -53.4, "RPBE": -45.1, "spread": 8.3}}, "at_400_C": {"easiest direction": {"r²SCAN": -13.4, "PBEsol": -15.2, "RPBE": -11.3, "spread": 3.9}, "perfect crystal": {"r²SCAN": -21.4, "PBEsol": -23.6, "RPBE": -19.0, "spread": 4.6}}}}, "structures": {"of": "Na in place of Ru, with one Ru vacancy, at the boundary, relaxed in r²SCAN", "cell_A": [[5.4082, 6.3328, 0.0], [-5.4082, 6.3328, 0.0], [0.0, 0.0, 25.3881]], "boundary_at_z_A": 12.69, "symbols": "Ru Ru Ru Ru Ru Ru Ru Ru Ru Ru Ru Ru Ru Ru Ru Ru Ru Ru Ru Ru Ru Ru Ru Ru Ru Ru Ru Ru Ru Ru Ru Ru Ru Ru Ru Ru Ru Ru Ru Ru Ru Ru Ru Ru Ru Ru Ru Ru Ru Ru Ru Ru Ru Ru Ru Ru Ru Ru Ru Ru Ru Ru Ru Ru Ru Ru Ru Ru Ru Ru Ru Ru Ru Ru Ru Ru Ru Ru Ru Ru Ru Ru Ru Ru Ru Ru Ru Ru Ru Ru Ru Ru Ru Ru Ru Ru Ru Ru Ru Ru Ru Ru Ru Ru Ru Ru Ru Ru Ru Ru Ru Ru Ru Ru Ru Ru Ru Ru Ru Ru Ru Ru Ru Ru Ru Ru Na", "lowest_form_A": [[-2.7, 10.18, 0.0], [-2.7, 7.59, 0.0], [-1.35, 12.03, 1.31], [-1.35, 9.3, 1.95], [-1.35, 9.3, 23.44], [-1.35, 12.03, 24.08], [0.0, 3.85, 0.0], [0.0, 1.26, 0.0], [1.35, 5.7, 1.31], [1.35, 2.97, 1.95], [1.35, 2.97, 23.44], [1.35, 5.7, 24.08], [0.0, 10.18, 0.0], [0.0, 7.59, 0.0], [1.35, 12.03, 1.31], [1.35, 9.3, 1.95], [1.35, 9.3, 23.44], [1.35, 12.03, 24.08], [2.7, 10.18, 0.0], [2.7, 7.59, 0.0], [4.06, 12.03, 1.31], [4.06, 9.3, 1.95], [4.06, 9.3, 23.44], [4.06, 12.03, 24.08], [-2.7, 7.3, 2.93], [-2.7, 11.05, 3.45], [-1.35, 9.06, 4.54], [-1.35, 6.48, 5.03], [-2.7, 10.78, 6.1], [-2.7, 8.19, 6.63], [-1.34, 12.52, 7.67], [-1.35, 9.93, 8.18], [-2.7, 7.93, 9.27], [-2.7, 11.69, 9.75], [-1.38, 9.64, 10.75], [-1.37, 7.0, 11.39], [-1.37, 7.0, 14.0], [-1.38, 9.64, 14.63], [-2.7, 11.69, 15.64], [-2.7, 7.93, 16.11], [-1.35, 9.93, 17.21], [-1.34, 12.52, 17.72], [-2.7, 8.19, 18.76], [-2.7, 10.78, 19.29], [-1.35, 6.48, 20.36], [-1.35, 9.06, 20.85], [-2.7, 11.05, 21.94], [-2.7, 7.3, 22.46], [0.0, 0.97, 2.92], [0.0, 4.72, 3.45], [1.35, 2.73, 4.54], [1.35, 0.14, 5.03], [-0.0, 4.46, 6.08], [0.0, 1.86, 6.63], [1.34, 6.19, 7.67], [1.35, 3.6, 8.18], [0.01, 1.6, 9.26], [0.0, 5.36, 9.83], [1.39, 3.3, 10.75], [1.38, 0.67, 11.39], [0.0, 2.51, 12.69], [-0.04, 5.09, 12.69], [1.38, 0.67, 14.0], [1.39, 3.3, 14.63], [0.0, 5.36, 15.56], [0.01, 1.6, 16.12], [1.35, 3.6, 17.21], [1.35, 6.19, 17.72], [0.0, 1.86, 18.76], [-0.0, 4.46, 19.3], [1.35, 0.14, 20.36], [1.35, 2.73, 20.85], [0.0, 4.72, 21.94], [0.0, 0.97, 22.46], [0.0, 7.3, 2.92], [0.0, 11.05, 3.45], [1.35, 9.07, 4.53], [1.35, 6.48, 5.03], [0.0, 10.8, 6.08], [0.0, 8.19, 6.63], [1.35, 12.51, 7.67], [1.35, 9.93, 8.17], [-0.01, 7.93, 9.26], [-0.0, 11.69, 9.83], [1.36, 9.7, 10.74], [1.35, 7.02, 11.34], [0.0, 8.84, 12.7], [0.04, 11.42, 12.69], [1.35, 7.02, 14.04], [1.37, 9.7, 14.64], [-0.0, 11.69, 15.56], [-0.0, 7.93, 16.12], [1.35, 9.93, 17.22], [1.35, 12.52, 17.71], [0.0, 8.19, 18.76], [0.0, 10.8, 19.3], [1.35, 6.48, 20.36], [1.35, 9.07, 20.86], [0.0, 11.05, 21.94], [0.0, 7.3, 22.46], [2.7, 7.3, 2.92], [2.7, 11.05, 3.45], [4.06, 9.07, 4.53], [4.06, 6.48, 5.03], [2.7, 10.79, 6.09], [2.7, 8.19, 6.63], [4.06, 12.51, 7.67], [4.06, 9.93, 8.17], [2.71, 7.91, 9.25], [2.71, 11.69, 9.79], [4.04, 9.7, 10.74], [4.06, 7.03, 11.34], [2.71, 8.83, 12.69], [2.71, 11.46, 12.69], [4.06, 7.02, 14.04], [4.04, 9.7, 14.64], [2.71, 11.69, 15.6], [2.71, 7.91, 16.14], [4.06, 9.93, 17.22], [4.06, 12.52, 17.71], [2.71, 8.19, 18.76], [2.7, 10.79, 19.3], [4.06, 6.48, 20.36], [4.06, 9.07, 20.86], [2.7, 11.05, 21.94], [2.7, 7.3, 22.46], [-2.7, 11.14, 12.69]], "top_of_the_easiest_route_A": [[-2.7, 10.18, 0.0], [-2.7, 7.59, 0.0], [-1.35, 12.03, 1.31], [-1.35, 9.3, 1.95], [-1.35, 9.3, 23.44], [-1.35, 12.03, 24.08], [0.0, 3.85, 0.0], [0.0, 1.26, 0.0], [1.35, 5.7, 1.31], [1.35, 2.97, 1.95], [1.35, 2.97, 23.44], [1.35, 5.7, 24.08], [0.0, 10.18, 0.0], [0.0, 7.59, 0.0], [1.35, 12.03, 1.31], [1.35, 9.3, 1.95], [1.35, 9.3, 23.44], [1.35, 12.03, 24.08], [2.7, 10.18, 0.0], [2.7, 7.59, 0.0], [4.06, 12.03, 1.31], [4.06, 9.3, 1.95], [4.06, 9.3, 23.44], [4.06, 12.03, 24.08], [-2.7, 7.3, 2.92], [-2.7, 11.05, 3.44], [-1.35, 9.07, 4.52], [-1.35, 6.48, 5.01], [-2.7, 10.8, 6.06], [-2.7, 8.19, 6.62], [-1.35, 12.52, 7.65], [-1.35, 9.93, 8.14], [-2.7, 7.92, 9.25], [-2.7, 11.71, 9.76], [-1.36, 9.68, 10.72], [-1.31, 6.96, 11.36], [-2.72, 8.8, 12.69], [-1.31, 6.96, 14.02], [-1.36, 9.68, 14.67], [-2.7, 11.71, 15.63], [-2.7, 7.92, 16.14], [-1.35, 9.93, 17.24], [-1.35, 12.52, 17.74], [-2.7, 8.19, 18.77], [-2.7, 10.8, 19.32], [-1.35, 6.48, 20.37], [-1.35, 9.07, 20.86], [-2.7, 11.05, 21.95], [-2.7, 7.3, 22.47], [0.0, 0.97, 2.92], [0.0, 4.72, 3.44], [1.35, 2.73, 4.53], [1.35, 0.15, 5.01], [0.0, 4.46, 6.06], [0.0, 1.86, 6.61], [1.35, 6.18, 7.65], [1.36, 3.6, 8.13], [0.01, 1.59, 9.26], [0.02, 5.35, 9.78], [1.35, 3.29, 10.69], [1.35, 0.64, 11.38], [-0.14, 3.58, 12.7], [1.35, 0.64, 14.01], [1.35, 3.29, 14.7], [0.02, 5.35, 15.61], [0.01, 1.59, 16.13], [1.36, 3.6, 17.26], [1.35, 6.18, 17.73], [0.0, 1.86, 18.78], [0.0, 4.46, 19.33], [1.35, 0.15, 20.38], [1.35, 2.73, 20.86], [0.0, 4.72, 21.95], [0.0, 0.97, 22.47], [0.0, 7.3, 2.91], [0.0, 11.06, 3.44], [1.35, 9.07, 4.52], [1.35, 6.48, 5.01], [0.0, 10.79, 6.07], [0.0, 8.19, 6.61], [1.35, 12.51, 7.66], [1.35, 9.93, 8.14], [-0.01, 7.93, 9.21], [-0.01, 11.68, 9.79], [1.33, 9.7, 10.73], [1.32, 7.13, 11.26], [-0.03, 8.85, 12.69], [0.07, 11.41, 12.69], [1.32, 7.13, 14.12], [1.33, 9.7, 14.66], [-0.01, 11.68, 15.6], [-0.01, 7.93, 16.17], [1.35, 9.93, 17.24], [1.35, 12.51, 17.73], [0.0, 8.19, 18.78], [0.0, 10.79, 19.32], [1.35, 6.48, 20.38], [1.35, 9.07, 20.87], [0.0, 11.06, 21.95], [-0.0, 7.3, 22.48], [2.7, 7.3, 2.91], [2.7, 11.06, 3.44], [4.06, 9.07, 4.52], [4.06, 6.48, 5.01], [2.7, 10.79, 6.06], [2.7, 8.19, 6.61], [4.06, 12.51, 7.66], [4.06, 9.93, 8.11], [2.71, 7.92, 9.23], [2.69, 11.69, 9.8], [4.02, 9.68, 10.63], [4.1, 7.07, 11.34], [2.73, 8.84, 12.7], [2.78, 11.42, 12.69], [4.1, 7.06, 14.04], [4.02, 9.68, 14.76], [2.69, 11.69, 15.59], [2.71, 7.92, 16.16], [4.06, 9.93, 17.28], [4.06, 12.51, 17.73], [2.7, 8.19, 18.78], [2.7, 10.79, 19.32], [4.06, 6.48, 20.38], [4.06, 9.07, 20.87], [2.7, 11.06, 21.95], [2.7, 7.3, 22.48], [-2.9, 11.44, 12.69]]}, "run_times": ["search for forms and paths on the learned potential PET-MAD, 16 runs (95 to 128 atoms): 2 to 2,057 s each on 8 vCPUs (AMD EPYC, Intel Xeon).", "search for forms and paths on the learned potential PET-MAD, 2 runs (127 to 129 atoms): 1,230 to 7,740 s each on 16 vCPUs (AMD EPYC).", "force constants on the learned potential PET-MAD, from which DFT's optimiser starts, 12 runs (127 to 128 atoms): 36 to 136 s each on 8 vCPUs (AMD EPYC, Intel Xeon).", "r²SCAN relaxations of forms, paths and saddles in the DFT code, 14 runs (127 to 128 atoms): 13 to 213 s each on one H100.", "r²SCAN single point, with a search for lower electronic states, in the DFT code, 14 runs (127 to 128 atoms): 43 to 65 s each on one H100.", "PBEsol stresses of the perfect crystal, for its lattice, in the DFT code (2 atoms): 13 s on 16 vCPUs (AMD EPYC).", "PBEsol single point, with a search for lower electronic states, in the DFT code, 5 runs (127 to 128 atoms): 21 to 29 s each on one H100.", "RPBE stresses of the perfect crystal, for its lattice, in the DFT code (2 atoms): 13 s on 16 vCPUs (AMD EPYC).", "RPBE single point, with a search for lower electronic states, in the DFT code, 5 runs (127 to 128 atoms): 25 to 33 s each on one H100.", "r²SCAN single point, with a search for lower electronic states, in the DFT code (128 atoms): 682 s on 16 vCPUs (AMD EPYC).", "PBEsol single point, with a search for lower electronic states, in the DFT code (128 atoms): 284 s on 16 vCPUs (AMD EPYC).", "RPBE single point, with a search for lower electronic states, in the DFT code (128 atoms): 331 s on 16 vCPUs (AMD EPYC).", "r²SCAN relaxations of forms, paths and saddles in the DFT code, 9 runs (95 to 96 atoms): 257 to 1,494 s each on 8 vCPUs (AMD EPYC 9755).", "r²SCAN single point, with a search for lower electronic states, in the DFT code, 7 runs (95 to 96 atoms): 676 to 1,155 s each on 8 vCPUs (AMD EPYC, AMD EPYC 9755).", "PBEsol single point, with a search for lower electronic states, in the DFT code, 5 runs (95 to 96 atoms): 238 to 473 s each on 8 vCPUs (AMD EPYC, AMD EPYC 9755).", "RPBE single point, with a search for lower electronic states, in the DFT code, 5 runs (95 to 96 atoms): 251 to 651 s each on 8 vCPUs (AMD EPYC, AMD EPYC 9755)."]}